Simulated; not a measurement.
{"formula": "Li3InBr6", "space_group": "C2/c", "property": "electric field gradients and quadrupole couplings", "method": {"name": "r²SCAN+rVV10", "program": "dft", "known_error": "In our tests on 74 crystals, 83 quadrupole couplings of various elements lay typically 10% from the measured ones, and within 25% four times in five, though small ones can be far off."}, "notes": ["The gradients are for atoms at rest. Vzz is the tensor's principal value of largest size. A coupling is the size of eQVzz/h, for the isotope's tabulated quadrupole moment Q (Stone, IAEA, INDC(NDS)-0833, 2021). A site's number counts its element's sites in the structure's order.", "Spin–orbit coupling is left out, which can move the gradients at and beside In. In our tests it moved some heavy elements' by next to nothing, and Bi's in Bi₂Se₃ by over half.", "The remaining notes are on the crystal's structure and ground state.", "The gap of a halide in r²SCAN+rVV10 is typically 25 to 35% too narrow, by our tests."], "caution": "Some of these results are doubtful; see the notes after them.", "structure": {"cell": {"a": 6.699, "b": 11.599, "c": 12.857, "beta": 100.45}, "sites": [["Li", "4e", 0, 0.5905, 0.25], ["Li", "8f", 0.2395, 0.4202, 0.4995], ["In", "4c", 0.25, 0.25, 0], ["Br", "8f", 0.1193, 0.2525, 0.6204], ["Br", "8f", 0.1278, 0.4162, 0.1232], ["Br", "8f", 0.1336, 0.0852, 0.1219]], "relaxed_in": "r²SCAN+rVV10", "starting_structure": "a calculated one from the Materials Project"}, "values": {"sites": {"Li1": {"Vzz_1e21_V_per_m2": -0.031, "asymmetry": 0.01, "isotope": "7Li", "quadrupole_coupling_size_MHz": 0.03, "highest_NQR_line_MHz": 0.015}, "Li2": {"Vzz_1e21_V_per_m2": 0.015, "asymmetry": 0.86, "isotope": "7Li", "quadrupole_coupling_size_MHz": 0.015, "highest_NQR_line_MHz": 0.008}, "In": {"Vzz_1e21_V_per_m2": 3.62, "asymmetry": 0.18, "isotope": "115In", "quadrupole_coupling_size_MHz": 67.6, "highest_NQR_line_MHz": 11.2}, "Br1": {"Vzz_1e21_V_per_m2": 20.5, "asymmetry": 0.41, "Vzz_axis": "towards a neighbouring In", "isotope": "79Br", "quadrupole_coupling_size_MHz": 153, "highest_NQR_line_MHz": 78.7}, "Br2": {"Vzz_1e21_V_per_m2": 23.3, "asymmetry": 0.03, "Vzz_axis": "along its bonds to In and Li", "isotope": "79Br", "quadrupole_coupling_size_MHz": 174, "highest_NQR_line_MHz": 86.9}, "Br3": {"Vzz_1e21_V_per_m2": 20.1, "asymmetry": 0.4, "Vzz_axis": "towards a neighbouring In", "isotope": "79Br", "quadrupole_coupling_size_MHz": 150, "highest_NQR_line_MHz": 76.9}}}, "ground_state": {"method": "r²SCAN+rVV10", "program": "dft", "energy_above_hull_meV_per_atom": 3, "magnetic_order": "none"}, "notes_on_the_results": {"notes": ["By Löwdin's projections, Br1's p orbital along the axis of Vzz holds 1.67 electrons, and the two across it 1.91 each on average; Br2's p orbital along the axis of Vzz holds 1.70 electrons, and the two across it 1.92 each on average; Br3's p orbital along the axis of Vzz holds 1.68 electrons, and the two across it 1.91 each on average. These counts move charge from anions to cations, so they compare only between sites with like neighbours, and to about 0.03 electron. In our tests such counts followed large changes of a gradient, but not always those of about 10%.", "Where the asymmetry is near 1, Vzz's sign and axis say little."]}, "run_times": {"this_property": ["r²SCAN+rVV10 single point with electric field gradients (20 atoms, 108 k-points): 31 s on 16 vCPUs (AMD EPYC).", "r²SCAN+rVV10 single point (20 atoms, 108 k-points): 15 s on 16 vCPUs (Intel Xeon).", "Together these used 12 vCPU-minutes."]}}